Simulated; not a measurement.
{"formula": "Co2TiAl", "space_group": "Fm-3m", "property": "relaxed structure and ground state", "method": {"name": "BEEF-vdW", "program": "VASP 6.6.1", "in_general": "The crystal is relaxed with density functional theory in VASP, a plane-wave PAW code, using BEEF-vdW, a nonlocal van der Waals functional that was trained on molecules, solids and surfaces, with spin. DFT starts from a learned potential's guess (PET-MAD or PET-OMat) where that lies near the starting structure, and from the starting structure too where the guess goes far. A few collinear magnetic orders are tried wherever a moment survives, and the relaxation keeps the starting symmetry unless such an order lowers it. All this is at 0 K, for perfectly ordered crystals, without zero-point energy, spin–orbit coupling or a Hubbard U. VASP gives the energies, forces and stresses, and our own optimiser moves the atoms and the cell, with the stress corrected for the finite cutoff."}, "values": {"volume_Å3_per_atom": 12.49, "density_g_per_cm3": 6.4, "formation_energy_eV_per_atom": -0.603, "band_gap_eV": 0.0, "magnetic_order": "ferromagnetic", "net_spin_moment_μB_per_formula_unit": 1.0, "largest_atomic_spin_moment_μB": 0.67}, "structure": {"cell": {"a": 5.847}, "sites": [["Co", "8c", 0.25, 0.25, 0.25], ["Ti", "4a", 0, 0, 0], ["Al", "4b", 0.5, 0.5, 0.5]], "relaxed_in": "BEEF-vdW", "starting_structure": "a calculated one from the Materials Project", "before_relaxation": {"space_group": "Fm-3m", "cell": {"a": 5.799}, "sites": [["Co", "8c", 0.25, 0.25, 0.25], ["Ti", "4a", 0, 0, 0], ["Al", "4b", 0.5, 0.5, 0.5]]}}, "notes_on_the_results": {"notes": ["Relaxed Co₂TiAl: space group Fm-3m, 4 atoms in the primitive cell, 12.49 Å³ per atom, 6.40 g/cm³", "Neighbours: Co has 4 Al at 2.53 Å, 4 Ti at 2.53 Å and 6 Co at 2.92 Å. Ti has 8 Co at 2.53 Å and 6 Al at 2.92 Å. Al has 8 Co at 2.53 Å and 6 Ti at 2.92 Å.", "Formation energy: −0.603 eV per atom, from ferromagnetic hcp Co (space group P6_3/mmc), hcp Ti (space group P6_3/mmc) and fcc Al (space group Fm-3m).", "Magnetism: ferromagnetic, with a net moment of 1.00 μB per formula unit (μ₀M = 0.233 T). The moments within atomic spheres, whose radii are about 0.4 of each atom's shortest bond and so grow with it, are Co 0.67, Ti −0.15 μB.", "This is the lowest state found from eight collinear starts. On the structure relaxed from parallel spins, rougher runs with fewer k-points give the states these energies in meV per Co, by the share of Co–Co pairs that are opposed: parallel, 0; 1/3 at 2.92 Å, +13.8; 1/6 at 2.92 Å, +17.1; 2/3 at 2.92 Å (0.4 μB on Co), +41. With each relaxed and with the full k-points, the best other state lies 8.7 meV per Co higher. The list leaves out the state without moments, which lies at +52.", "Band gap (BEEF-vdW): none, so it is a metal. The density of states at the Fermi level, averaged over about 0.1 eV, is 0.35 per eV per atom. Its spin polarisation is 100%, in favour of the majority spin. It is a half-metal: the minority spin has a gap of 0.50 eV, with the Fermi level 0.24 eV above the gap's lower edge."]}, "run_times": {"this_calculation": ["VASP, BEEF-vdW single point, 9 runs: from 16 s (4 atoms, 8×8×8 k-mesh, light settings) to 7.3 min (8 atoms, 1,372 k-points, spin-polarised) on 16 vCPUs, summing to 16 min.", "VASP, BEEF-vdW single point (16 atoms, 128 k-points, spin-polarised, light settings): 4.1 min on 32 vCPUs (Intel Xeon).", "The learned potential PET-OMat, finite-difference Hessian to precondition DFT's relaxation, 8 runs: from 7 s (4 atoms) to 15 s (8 atoms) on 4 vCPUs, summing to 86 s.", "VASP, BEEF-vdW relaxation, 6 runs: from 49 s (4 atoms, 7×7×7 k-mesh, 3 steps) to 20 min (8 atoms, 1,372 k-points, spin-polarised, 3 steps) on 16 vCPUs, summing to 46 min.", "VASP, BEEF-vdW relaxation, 3 runs (16 atoms): from 6.2 min (128 k-points, 3 steps) to 32 min (100 k-points, spin-polarised, 16 steps) on 32 vCPUs (Intel Xeon), summing to 65 min.", "VASP, BEEF-vdW single point with band energies (4 atoms, 14×14×14 k-mesh, bands at 107 k-points, spin-polarised): 2.5 min on 16 vCPUs (AMD EPYC).", "Together these used 54 vCPU-hours."]}}